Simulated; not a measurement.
{"formula": "CuGa(SO4)2", "space_group": "C2/m", "property": "Seebeck coefficient against doping and temperature", "of": {"carriers": "holes"}, "method": {"name": "Boltzmann equation at a constant relaxation time, on r²SCAN's bands with spin–orbit coupling", "program": "The DFT code and BoltzTraP2 26.3.1", "known_error": "In our only tests with gaps over 1 eV in r²SCAN, on three oxides and TiCoSb, whose gaps reach 2.2 eV, it fell short of all 14 measured coefficients, typically by a third."}, "notes": ["BoltzTraP2 interpolated the bands from 174 k-points that symmetry leaves distinct, and misses further points near the edges by about 1 meV.", "Each mass is that of one parabolic band with as many holes and the same conductivity or Seebeck coefficient.", "The values without an axis are for grains of all orientations side by side. In so low a symmetry the axes are the conductivity's principal ones, which are found anew at each doping and temperature.", "While one sign of carrier conducts, the coefficient depends on how the relaxation time changes with energy, and not on its length. The second set of values has scattering in proportion to the density of states, which in doped crystals missed measurements by more, nearly always falling short, and sometimes had the wrong sign.", "Doping only moves the Fermi level in the static crystal's bands, which is crude at 10²¹ per cm³. Phonon drag and polarons are left out, and whether the crystal can be so doped or so heated isn't calculated.", "The remaining notes are on the crystal's structure and ground state.", "r²SCAN binds monovalent Cu in oxides too weakly against divalent Cu and the metal, by about 0.1 eV for each Cu atom in our test against measurement. So it makes Cu₂O unstable against CuO and Cu, though the real one is stable.", "r²SCAN puts Cu's and Ag's filled d levels too high, so such a compound's gap is typically 0.8 to 1.5 eV too narrow, and can close."], "caution": "Some of these results are doubtful; see the notes after them.", "structure": {"cell": {"a": 8.051, "b": 5.131, "c": 7.43, "beta": 99.29}, "sites": [["Cu", "2a", 0, 0, 0], ["Ga", "2c", 0, 0, 0.5], ["S", "4i", 0.3256, 0, 0.2922], ["O", "4i", 0.2254, 0, 0.1109], ["O", "4i", 0.226, 0, 0.4422], ["O", "8j", 0.064, 0.2655, 0.6899]], "relaxed_in": "r²SCAN", "starting_structure": "a calculated one, made by putting other elements into a structure from the Materials Project or the Crystallography Open Database and relaxing it with the learned potential PET-OMat"}, "values": {"net_doping_per_cm3": [1e+18, 1e+19, 1e+20, 1e+21], "seebeck_coefficient_microvolt_per_K": {"300 K": [805, 607, 408, 207], "600 K": [821, 623, 424, 221], "900 K": [825, 627, 428, 224]}, "seebeck_coefficient_with_scattering_by_density_of_states_microvolt_per_K": {"300 K": [808, 610, 411, 215], "600 K": [831, 633, 434, 232], "900 K": [834, 635, 436, 233]}, "seebeck_coefficient_by_axis_microvolt_per_K": {"best conducting": {"300 K": [810, 611, 412, 210], "600 K": [821, 622, 423, 220], "900 K": [824, 626, 427, 223]}, "second": {"300 K": [786, 587, 389, 195], "600 K": [825, 627, 428, 227], "900 K": [833, 634, 436, 233]}, "third": {"300 K": [814, 615, 416, 209], "600 K": [816, 617, 418, 214], "900 K": [821, 622, 424, 220]}}, "conductivity_over_relaxation_time_1e18_per_ohm_m_s": {"300 K": [0.0018, 0.018, 0.18, 1.7], "600 K": [0.0012, 0.012, 0.12, 1.2], "900 K": [0.00089, 0.0089, 0.089, 0.84]}, "conductivity_over_relaxation_time_by_axis_1e18_per_ohm_m_s": {"best conducting": {"300 K": [0.0039, 0.039, 0.38, 3.7], "600 K": [0.0026, 0.026, 0.26, 2.5], "900 K": [0.0019, 0.019, 0.19, 1.8]}, "second": {"300 K": [0.0011, 0.011, 0.11, 0.98], "600 K": [0.0007, 0.007, 0.07, 0.67], "900 K": [0.00052, 0.0052, 0.052, 0.49]}, "third": {"300 K": [0.00054, 0.0054, 0.054, 0.5], "600 K": [0.00036, 0.0036, 0.036, 0.34], "900 K": [0.00026, 0.0026, 0.025, 0.24]}}, "fermi_level_below_the_valence_band_top_eV": {"300 K": [-0.2, -0.14, -0.08, -0.01], "600 K": [-0.43, -0.31, -0.19, -0.07], "900 K": [-0.67, -0.5, -0.32, -0.13]}, "conductivity_mass_in_electron_masses": {"300 K": [15, 15, 15, 16], "600 K": [23, 23, 23, 24], "900 K": [32, 32, 32, 34]}, "seebeck_mass_in_electron_masses": {"300 K": [11, 11, 11, 10], "600 K": [6.3, 6.3, 6.3, 5.7], "900 K": [4.4, 4.4, 4.3, 3.9]}, "highest_power_factor_over_relaxation_time_1e10_W_per_m_K2_s": {"300 K": 7.4, "600 K": 5.7, "900 K": 4.2}, "doping_at_that_power_factor_per_cm3": {"300 K": 1e+21, "600 K": 1e+21, "900 K": 1e+21}, "seebeck_coefficient_at_that_power_factor_microvolt_per_K": {"300 K": 207, "600 K": 221, "900 K": 224}, "gap_of_these_bands_eV": 2.13}, "ground_state": {"method": "r²SCAN", "program": "dft", "energy_above_hull_meV_per_atom": 41, "magnetic_order": "none"}, "notes_on_the_results": {"notes": ["The holes are so heavy that they may hop rather than move in bands, which the calculation assumes.", "The bands have a gap of 2.13 eV, against a gap of 2.16 eV without spin–orbit coupling.", "Within 0.3 eV of their top, the valence bands have maxima at the zone-boundary point k = (0.5, 0.5, −0.5) (one valley). Here k is in the reciprocal axes of the conventional cell. Valleys with a barrier of under 15 meV between them count as one.", "The highest power factor is sought among the dopings of 10¹⁷ to 10²¹ per cm³ that give the coefficient the carriers' own sign, and leave the Fermi level within 0.5 eV of the gap. At 300, 600 and 900 K it is still rising at one of those limits."]}, "run_times": {"this_property": ["r²SCAN+SOC single point with band energies, 3 runs (12 atoms, 64 k-points): from 11 s (bands at 78 k-points) to 21 s (bands at 88 k-points) on 16 vCPUs (Intel Xeon), summing to 49 s.", "BoltzTraP2, band interpolation and Boltzmann transport (12 atoms, 6 bands, 174 irreducible k-points): 5 s on 4 vCPUs (Intel Xeon).", "BoltzTraP2, band interpolation and search for valleys (12 atoms, 6 bands, 174 irreducible k-points): 3 s on 4 vCPUs (Intel Xeon).", "Together these used 14 vCPU-minutes."]}}